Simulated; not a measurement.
{"formula": "Fe2TiGa", "space_group": "P4/mmm", "property": "electric field gradients and quadrupole couplings", "method": {"name": "r²SCAN", "program": "dft", "known_error": "In our tests on 74 crystals, none a known magnet or with a U, 83 quadrupole couplings lay typically 10% from the measured ones, but small ones can be far off, and in four salts with nearly degenerate d orbitals Fe's Mössbauer splittings were mostly 1.6 to 3 times too large."}, "notes": ["The gradients are for atoms at rest. Vzz is the tensor's principal value of largest size. A coupling is the size of eQVzz/h, for the isotope's tabulated quadrupole moment Q (Stone, IAEA, INDC(NDS)-0833, 2021).", "The gradients are those of the magnetic state, whose order, uneven filling of the orbitals or slight distortion can give a site a gradient or an asymmetry that the structure's symmetry forbids. Where it makes a site's atoms differ, the largest is given. An NQR line leaves out the hyperfine field of that order, which would split it.", "The remaining notes are on the crystal's structure and ground state.", "r²SCAN puts the magnetic metals Cr, Fe and Co too low in energy beside many of their compounds, so one that has been made can seem unstable, most of all where that element is among its competing phases.", "r²SCAN can give a metal moments that are too large, or that the real one lacks, and can choose the wrong order."], "caution": "Some of these results are doubtful; see the notes after them.", "values": {"sites": {"Fe": {"Vzz_1e21_V_per_m2": -2.42, "asymmetry": 0.28}, "Ti": {"Vzz_1e21_V_per_m2": -0.19, "asymmetry": 0.0, "isotope": "49Ti", "quadrupole_coupling_size_MHz": 1.11, "highest_NQR_line_MHz": 0.238}, "Ga": {"Vzz_1e21_V_per_m2": 5.78, "asymmetry": 0.0, "Vzz_axis": "along c", "isotope": "69Ga", "quadrupole_coupling_size_MHz": 23.9, "highest_NQR_line_MHz": 11.9}}}, "structure": {"cell": {"a": 4.056, "c": 3.168}, "sites": [["Fe", "2e", 0, 0.5, 0.5], ["Ti", "1a", 0, 0, 0], ["Ga", "1c", 0.5, 0.5, 0]], "relaxed_in": "r²SCAN", "starting_structure": "a calculated one from the Open Quantum Materials Database"}, "ground_state": {"method": "r²SCAN", "program": "dft", "energy_above_hull_meV_per_atom": 93, "magnetic_order": "antiferromagnetic", "kind_of_order_is_decided_in_this_method": false}, "notes_on_the_results": {"notes": ["By Löwdin's projections, Ga's p orbital along the axis of Vzz holds 0.83 electrons, and the two across it 1.04 each on average. These counts move charge from anions to cations, so they compare only between sites with like neighbours, and to about 0.03 electron. In our tests such counts followed large changes of a gradient, but not always those of about 10%.", "At Fe and Ti, a coarser mesh of k-points may change the gradient by up to a quarter, or by 0.04 × 10²¹ V/m² where it is small.", "The remaining notes are on the crystal's structure and ground state.", "The magnetic order is undecided, since the lowest states are too close to rank with confidence."]}, "run_times": {"this_property": ["r²SCAN single point with electric field gradients, 2 runs (8 atoms, spin-polarised): 67 s (3,528 k-points) and 78 s (1,694 k-points) on 16 vCPUs (Intel Xeon).", "r²SCAN single point (8 atoms, 1,960 k-points, spin-polarised): 35 s on 16 vCPUs (AMD EPYC).", "Together these used 48 vCPU-minutes."]}}